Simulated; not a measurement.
{"formula": "Nd(OH)3", "space_group": "P6_3/m", "property": "phonon spectrum", "method": {"name": "harmonic phonons by finite displacements in r²SCAN", "program": "Our DFT code for the forces and phonopy 4.13 for the interpolation, with our own scripts for the force constants and sums", "known_error": "In our tests of r²SCAN on insulators without moments, the highest optical frequency at Γ, without any longitudinal shift, was typically 1.3% from the measured one (91 crystals) and the entropy at 298 K 1.2% (62), with nine in ten within about 6 and 4%, but one soft polar mode was 30% too low."}, "notes": ["The force constants are from frozen waves at 6 distinct wavevectors, on a superlattice that is at least 12 Å across.", "The LO–TO splitting is from Born charges and ε∞ found by perturbation theory in our DFT code with r²SCAN.", "The optical frequencies at Γ are without the shift of the longitudinal modes.", "The sums over the modes are given whether or not the crystal survives to each temperature, and leave out anharmonicity and thermal expansion.", "The sums also lack the part of the 4f electrons that are held in the core.", "An instability between the calculated wavevectors could be missed, as could a weak one to a uniform strain.", "The Debye temperature is that of a Debye spectrum with the same mean frequency, and can lie far from the usual one, which rests on the sound waves.", "The dispersion's lines are in the reciprocal axes of the conventional cell, and run from Γ up to the wave that doubles the primitive cell. A point with * is interpolated, which is least sure for the lowest branches, and can make a real mode imaginary. At ζ = 0 the longitudinal modes have their shift for that direction.", "Our tests of these vibrations against measurement had no crystal with a partly filled 4f shell in the core.", "The remaining notes are on the crystal's structure and ground state.", "Nd is calculated as trivalent, with its 4f electrons held in the core, so their moment and levels are left out. Its PAW file is pslibrary's, regenerated with an added f projector that was set by agreement with VASP.", "The gap in r²SCAN is usually too narrow, but the 4f levels that are left out, above all Pr's and Tb's, can really lie inside a wide gap, and make the real one narrower still."], "caution": "The crystal's structure or ground state is in some doubt; see the notes after the results.", "structure": {"cell": {"a": 6.446, "c": 3.727}, "sites": [["Nd", "2c", "1/3", "2/3", 0.25], ["O", "6h", 0.3926, 0.082, 0.25], ["H", "6h", 0.2752, 0.1326, 0.25]], "relaxed_in": "r²SCAN", "starting_structure": "a calculated one from the Materials Project"}, "values": {"has_imaginary_modes": false, "highest_frequency_cm-1": 3805, "optical_frequencies_at_gamma_cm-1": [118, 142, 142, 142, 196, 223, 223, 265, 265, 267, 267, 283, 283, 289, 309, 312, 326, 326, 367, 367, 374, 439, 439, 449, 594, 594, 648, 663, 663, 684, 691, 691, 733, 3793, 3800, 3800, 3800, 3800, 3800], "highest_longitudinal_frequency_at_gamma_cm-1": 3805, "frequencies_at_zone_boundary_cm-1": {"M": [48, 51, 94, 106, 115, 135, 135, 215, 221, 228, 228, 270, 280, 288, 289, 293, 297, 330, 343, 346, 354, 354, 382, 389, 409, 422, 429, 604, 622, 638, 650, 678, 699, 713, 718, 722, 3794, 3798, 3801, 3801, 3802, 3803], "L": [101, 101, 107, 107, 184, 184, 197, 197, 197, 197, 236, 236, 249, 249, 290, 290, 306, 306, 332, 332, 342, 342, 397, 397, 492, 492, 504, 504, 576, 576, 705, 705, 719, 719, 770, 770, 3796, 3796, 3799, 3799, 3799, 3799], "A": [106, 106, 106, 106, 185, 185, 213, 213, 213, 213, 240, 240, 269, 269, 269, 269, 300, 300, 336, 336, 336, 336, 387, 387, 516, 516, 516, 516, 575, 575, 721, 721, 721, 721, 739, 739, 3796, 3796, 3799, 3799, 3799, 3799]}, "dispersion_cm-1": {"(ζ, 0, 0)": {"ζ = 0": [0, 0, 0, 118, 142, 142, 142, 196, 223, 223, 265, 265, 267, 267, 283, 289, 309, 312, 323, 326, 367, 367, 374, 403, 439, 439, 449, 594, 594, 648, 663, 684, 691, 691, 722, 733, 3793, 3800, 3800, 3800, 3800, 3805], "ζ = 1/4*": [29, 35, 67, 110, 129, 138, 140, 200, 222, 226, 255, 270, 275, 279, 283, 292, 307, 309, 324, 338, 360, 365, 379, 405, 418, 430, 442, 599, 607, 641, 653, 685, 698, 702, 722, 726, 3794, 3799, 3800, 3801, 3801, 3804], "ζ = 1/2": [48, 51, 94, 106, 115, 135, 135, 215, 221, 228, 228, 270, 280, 288, 289, 293, 297, 330, 343, 346, 354, 354, 382, 389, 409, 422, 429, 604, 622, 638, 650, 678, 699, 713, 718, 722, 3794, 3798, 3801, 3801, 3802, 3803]}, "(ζ, ζ, 0)": {"ζ = 0": [0, 0, 0, 118, 142, 142, 142, 196, 223, 223, 265, 265, 267, 267, 283, 289, 309, 312, 323, 326, 367, 367, 374, 403, 439, 439, 449, 594, 594, 648, 663, 684, 691, 691, 722, 733, 3793, 3800, 3800, 3800, 3800, 3805], "ζ = 1/3*": [74, 74, 86, 97, 97, 133, 140, 226, 226, 234, 234, 241, 280, 282, 289, 289, 320, 320, 348, 348, 354, 360, 396, 396, 402, 412, 412, 615, 615, 642, 642, 693, 703, 703, 716, 719, 3794, 3800, 3801, 3801, 3802, 3802], "ζ = 1/2": [48, 51, 94, 106, 115, 135, 135, 215, 221, 228, 228, 270, 280, 288, 289, 293, 297, 330, 343, 346, 354, 354, 382, 389, 409, 422, 429, 604, 622, 638, 650, 678, 699, 713, 718, 722, 3794, 3798, 3801, 3801, 3802, 3803]}, "(0, 0, ζ)": {"ζ = 0": [0, 0, 0, 118, 142, 142, 196, 223, 223, 265, 265, 267, 267, 283, 283, 289, 309, 312, 326, 326, 367, 367, 374, 439, 439, 449, 559, 594, 594, 648, 663, 663, 684, 691, 691, 733, 3793, 3800, 3800, 3800, 3800, 3800], "ζ = 1/4": [46, 46, 120, 136, 136, 159, 200, 200, 210, 240, 240, 268, 272, 272, 282, 282, 302, 318, 331, 331, 352, 352, 360, 432, 474, 474, 558, 558, 562, 614, 688, 688, 705, 714, 714, 745, 3794, 3798, 3799, 3799, 3800, 3800], "ζ = 1/2": [106, 106, 106, 106, 185, 185, 213, 213, 213, 213, 240, 240, 269, 269, 269, 269, 300, 300, 336, 336, 336, 336, 387, 387, 516, 516, 516, 516, 575, 575, 721, 721, 721, 721, 739, 739, 3796, 3796, 3799, 3799, 3799, 3799]}}, "density_of_states": {"bin_width_cm-1": 200, "percent_of_modes": [18, 37, 14, 17, 0, 0, 0, 0, 0, 0, 0, 0, 0, 0, 0, 0, 0, 0, 10, 5]}, "mean_frequency_cm-1": 859, "mean_frequency_by_element_cm-1": {"Nd": 142, "O": 375, "H": 1583}, "debye_temperature_of_the_mean_frequency_K": 1648, "widest_gap_cm-1": 3016, "branch_groups": [{"branches": 36, "range_cm-1": [0, 777], "kinetic_energy_percent": {"O": 49, "H": 34, "Nd": 17}}, {"branches": 6, "range_cm-1": [3793, 3805], "kinetic_energy_percent": {"H": 94}}], "zero_point_energy_meV_per_atom": 159.8, "vibrational_free_energy_meV_per_atom": {"50 K": 160, "100 K": 158, "200 K": 151, "298 K": 138, "600 K": 66, "1000 K": -76}, "vibrational_entropy_J_per_K_mol_atoms": {"50 K": 1.0, "100 K": 3.7, "200 K": 10.2, "298 K": 16.0, "600 K": 28.7, "1000 K": 39.2}, "isochoric_heat_capacity_J_per_K_mol_atoms": {"50 K": 2.1, "100 K": 6.3, "200 K": 12.7, "298 K": 16.1, "600 K": 19.8, "1000 K": 21.2}, "isochoric_specific_heat_at_298_K_J_per_g_K": 0.578, "mean_on_site_force_constant_N_per_m": {"Nd": 238, "O": 362, "H": 283}, "rms_displacement_along_one_axis_at_298_K_Å": {"Nd": 0.079, "O": 0.102, "H": 0.198}, "rms_displacement_along_one_axis_at_0_K_Å": {"Nd": 0.033, "O": 0.063, "H": 0.158}, "rms_displacement_by_axis_at_298_K_Å": {"Nd": {"c": 0.071, "perpendicular to c": 0.082}, "O": {"c": 0.106, "perpendicular to c": 0.1}, "H": {"c": 0.254, "perpendicular to c": 0.162}}}, "measured": ["The measured standard entropy is 18.56 J/(K·mol of atoms) (quoted by Pan and Zhu, arXiv:2405.03515, 2024).", "A measured entropy includes any share of the spins and of the conduction electrons, and what expansion adds, which a value at a fixed volume leaves out.", "Measured: standard entropy 129.87 J/(mol K) (hexagonal, 298 K).", "Measured: standard entropy 129.9 J/(mol K) (298.15 K, low-temperature calorimetry)."], "ground_state": {"method": "r²SCAN", "program": "our DFT code", "energy_above_hull_meV_per_atom": 0, "magnetic_order_without_4f_moments": "none"}, "notes_on_the_results": {"notes": ["The zone's boundary is listed only where a wave doubles the cell. The softest mode there has 74% of its kinetic energy on Nd and 25% on O, and moves the atoms mostly perpendicular to c. O moves furthest.", "The remaining notes are on the crystal's structure and ground state.", "Learned potentials relaxed some other structures of this formula and put them higher, and DFT didn't calculate them, so one may still be lower."]}, "run_times": {"this_property": ["Our DFT code, r²SCAN single point, 11 runs (14 atoms, 96 k-points): 8 to 20 s each on 4 vCPUs (AMD EPYC), summing to 2.6 min.", "Our DFT code, r²SCAN single point, 44 runs: from 8 s (28 atoms, 48 k-points) to 32 s (56 atoms, 24 k-points) on 16 vCPUs (AMD EPYC), summing to 12 min.", "Our DFT code, r²SCAN DFPT permittivity and Born charges with their ground state (14 atoms, 96 k-points, 96-point k-mesh for the field's response in a reduced basis, 360-point k-mesh for the sum of the electric susceptibility): 55 s on 16 vCPUs (AMD EPYC).", "phonopy, phonon spectrum and thermal properties from given force constants (14 atoms): 5 s on 4 vCPUs (AMD EPYC).", "phonopy, phonon density of states from given force constants (14 atoms): 3 s on 4 vCPUs (AMD EPYC).", "phonopy, phonon dispersion from given force constants (14 atoms): 2 s on 4 vCPUs (AMD EPYC).", "Together these used 3.7 vCPU-hours."]}}